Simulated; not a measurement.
{"formula": "Ce3CI5", "space_group": "P-1", "property": "surface energy and band edges", "of": {"face": "(0 1 0)", "termination": "I, with I at 0.75 Å and CeI at 1.69 Å beneath it as cut"}, "method": {"name": "r²SCAN on a slab", "program": "dft", "known_error": "Magnets with a gap are untested, and on ten faces of other crystals ionisation energies were on average 0.8 eV too low in r²SCAN and 0.4 eV off in HSE06, and up to 1.7 and 1.1 too low."}, "notes": ["The slab was started in the crystal's magnetic order, and no other was tried at the face.", "Its f electrons can settle in other orbitals than the crystal's, which isn't checked directly. In our tests that moved a metal's surface energy by about 0.1 J/m², and made an oxide's far too high.", "The moments are sizes, for each element's outermost atoms, however deep those lie. Each is within a sphere whose radius is about 0.4 of its atom's shortest bond, so a change in that bond at the face changes the value by that alone.", "The cut breaks 2.6 Ce–I (3.50 Å) bonds per nm², for the two new faces together.", "The slab's atoms weren't shaken in DFT, so any distortion that orders the orbitals at the face may have been missed. In our tests with a U on six faces whose ions have a choice of orbitals, shaking lowered two surface energies, by 12 and 23%.", "The slab is bare and stoichiometric. A learned potential (PET-OMat) chose its cut and starting positions, from which r²SCAN relaxed it, with its middle held. A reconstruction may have been missed.", "The values leave out spin–orbit coupling.", "The remaining notes are on the crystal's structure and ground state.", "r²SCAN leaves the 4f electron of trivalent Ce at the Fermi level, which can make an insulator a metal. A partly filled 4f shell has several states in r²SCAN, and a calculation can end in one that is up to 0.1 eV per atom above the lowest.", "Beside the open 4f shell of trivalent Ce, Eu or Yb, the gap in r²SCAN usually opens at the 4f levels, and was 4 to 8 times too narrow in our tests on five oxides.", "r²SCAN can choose the wrong magnetic order, or give one to a crystal that really has none."], "caution": "Some of these results are doubtful; see the notes after them.", "structure": {"cell": {"a": 7.989, "b": 9.746, "c": 9.817, "alpha": 107.33, "beta": 96.85, "gamma": 104.69}, "sites": [["Ce", "2i", 0.0311, 0.2334, 0.4219], ["Ce", "2i", 0.1073, 0.5403, 0.2754], ["Ce", "2i", 0.379, 0.6349, 0.6818], ["C", "2i", 0.0881, 0.5302, 0.5413], ["I", "2i", 0.0894, 0.8752, 0.3177], ["I", "2i", 0.1919, 0.2289, 0.1371], ["I", "2i", 0.2582, 0.587, 0.9664], ["I", "2i", 0.3489, 0.9602, 0.777], ["I", "2i", 0.455, 0.3054, 0.5938]], "relaxed_in": "r²SCAN", "starting_structure": "a calculated one from the Materials Project", "slab": {"atoms": 108, "thickness_A": 26.6, "surface_cell": {"a": 11.89, "b": 13.38, "gamma": 101.8}}}, "values": {"surface_energy_J_per_m2": 0.076, "ionisation_energy_eV": 4.01, "electron_affinity_eV": 3.83, "gap_at_face_eV": 0.18, "tensile_surface_stress_averaged_over_directions_N_per_m": 0.0, "outer_atoms_move_out_from_slab_middle_A": {"I": 0.01}, "moment_within_spheres_of_topmost_atoms_μB": {"Ce": 1.14}, "their_moment_within_spheres_in_the_crystal_μB": {"Ce": 1.15}}, "ground_state": {"method": "r²SCAN", "program": "dft", "energy_above_hull_meV_per_atom": 0, "magnetic_order": "antiferromagnetic", "kind_of_order_is_decided_in_this_method": false}, "notes_on_the_results": {"notes": ["The face is weakly bound and r²SCAN lacks long-range dispersion forces, so its surface energy may be too low.", "A calculation of the band edges in HSE06 failed.", "In r²SCAN+U (U = 1 eV on Ce) the crystal has a gap of 0.34 eV. Here it's relaxed and cut without the U, which our slabs keep only for closed shells, or for magnets with a clear gap. The slab's d or f electrons may still have settled in other orbitals than the crystal's, which isn't checked directly.", "The remaining notes are on the crystal's structure and ground state.", "The magnetic order is undecided, since the states that were compared may fill their orbitals differently.", "The ground state's band edges weren't searched for again with spin–orbit coupling, so its gap with that may be too wide."]}, "run_times": {"this_property": ["The learned potential PET-OMat, first guess at the structure, which DFT may not use (36 atoms): 15 s on 4 vCPUs (AMD EPYC).", "The learned potential PET-OMat, screening and relaxations of candidate slabs, 4 runs: from 90 s (at most 96 atoms, 1 face) to 6.9 min (at most 96 atoms, 12 faces) on 16 vCPUs, summing to 14 min.", "r²SCAN relaxation in a fixed cell, 2 runs (72 atoms, spin-polarised, cell with vacuum): 1.9 min (4 k-points, 4 steps) and 7.2 min (6 k-points, 5 steps) on 16 vCPUs.", "r²SCAN relaxation in a fixed cell, 4 runs (spin-polarised, cell with vacuum): from 4.9 min (72 atoms, 4 k-points, 7 steps) to 17 min (108 atoms, 4 k-points, 5 steps) on 32 vCPUs (Intel Xeon), summing to 34 min.", "r²SCAN single point, 12 runs (spin-polarised): from 35 s (36 atoms, 24 k-points) to 19 min (108 atoms, 9 k-points, cell with vacuum) on 16 vCPUs, summing to 60 min.", "r²SCAN single point with band energies, 5 runs (spin-polarised): from 54 s (36 atoms, 8 k-points, bands at 1 k-point) to 35 min (108 atoms, 9 k-points, bands at 14 k-points, cell with vacuum) on 16 vCPUs, summing to 71 min.", "HSE06 single point with band energies, with its SCF unconverged, 2 runs (36 atoms, 4 k-points, bands at 3 k-points, spin-polarised): 7.6 to 18 min each on 32 vCPUs (Intel Xeon).", "PBEsol+U single point, with its SCF unconverged, 2 runs (36 atoms, 4 k-points, spin-polarised): 21 to 43 min each on 16 vCPUs (Intel Xeon).", "PBEsol+U single point (36 atoms, 4 k-points, spin-polarised): 88 min on 16 vCPUs (Intel Xeon).", "PBEsol+U search for the lowest filling of the orbitals, with its SCF unconverged (36 atoms, 4 k-points, spin-polarised, light settings): 16 min on 4 vCPUs (Intel Xeon).", "HSE06 single point with band energies, 2 runs (36 atoms, 4 k-points, spin-polarised): 6.2 h (bands at 7 k-points) and 9.0 h (bands at 3 k-points) on 32 vCPUs (Intel Xeon).", "HSE06 single point, with its SCF unconverged, 2 runs (72 atoms, 4 k-points, spin-polarised, cell with vacuum): 2.7 to 2.9 h each on 32 vCPUs (Intel Xeon).", "HSE06 single point, out of memory (72 atoms, 4 k-points, spin-polarised, cell with vacuum): 19 s on 32 vCPUs (Intel Xeon).", "HSE06 single point, out of memory (72 atoms, 4 k-points, spin-polarised, cell with vacuum): 41 s on 16 vCPUs (AMD EPYC).", "Together these used 781 vCPU-hours.", "These runs were for 3 cuts of its faces together."]}}